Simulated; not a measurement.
{"formula": "ScRh4Sn3", "space_group": "I4/mmm", "property": "Bader charges", "method": {"name": "r²SCAN, with Bader's analysis of the density", "program": "our DFT code", "known_error": "In our tests on over 100 crystals, our DFT code's and VASP's mean charges of an element differed by 0.01 e in the median, and by about 0.3 e at most, in perchlorates, where our DFT code's match a calculation with all the electrons."}, "notes": ["Sites are numbered by element in the order of the structure's list, and are given only where an element's atoms differ by 0.05 e or more.", "A Bader charge is not an oxidation state: in a salt it's usually smaller, and in an alloy it also counts how the atoms share the space.", "Our own script averages the atoms' charges, and gives any maximum of the density on a bond between two like atoms of a non-metal or metalloid to those atoms.", "Electrons between the atoms, as in an electride, count as an atom's unless the density has a maximum there.", "The values leave out spin–orbit coupling."], "values": {"mean_charges_e": {"Sc": 1.59, "Rh": -0.81, "Sn": 0.55}, "charges_of_unlike_sites_e": {"Sn1": 0.37, "Sn2": 0.64}, "mean_basin_volumes_Å3": {"Sc": 10.0, "Rh": 18.4, "Sn": 16.5}}, "structure": {"cell": {"a": 4.37, "c": 13.948}, "sites": [["Sc", "2a", 0, 0, 0], ["Rh", "8g", 0, 0.5, 0.1263], ["Sn", "2b", 0, 0, 0.5], ["Sn", "4e", 0, 0, 0.2484]], "relaxed_in": "r²SCAN", "starting_structure": "a calculated one from the Alexandria database"}, "ground_state": {"method": "r²SCAN", "program": "our DFT code", "energy_above_hull_meV_per_atom": 97, "magnetic_order": "none"}, "run_times": {"this_property": ["Our DFT code, r²SCAN single point with Bader charges (8 atoms, 800 k-points): 48 s on 4 vCPUs (Intel Xeon)."]}}